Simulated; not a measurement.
{"formula": "C6H10ClN3", "space_group": "C2/c", "property": "relaxed structure and formation energy", "method": {"name": "r²SCAN+rVV10", "program": "dft", "known_error": "On molecular and organic crystals with hydrogen in our tests, none with a Hubbard U, it put 14 formation energies 0.1 eV per atom below their measured enthalpies, and made volumes 5% too small, on average. Its competing phases and elements may have used any of our builds. Put on one zero, their energies agreed within 0.13 meV per atom in nine of ten, but about one magnetic run in fifty ended in another state."}, "notes": ["The hull is built from a list of measured and predicted phases of these elements, in the same method. Most of those were relaxed by a learned potential and then loosely by DFT, which in a few left the potential's cell as it was.", "The formation energy leaves out zero-point energy, which matters with so much hydrogen, and in our tests those of compounds rich in N–H bonds lay 0.06 to 0.19 eV per atom below their measured enthalpies.", "The cohesive energy is relative to free atoms, and not to free molecules.", "An organic compound can lie far above the hull and still keep, since its bonds change only over high barriers.", "The groups are judged by their atoms' distances, and leave out bonds to metals.", "A label such as C1 counts that element's sites, in the structure's order.", "The formation energy is relative to graphite, H₂ molecules, N₂ molecules and Cl₂ molecules.", "Our list of phases has no other structure of this formula, so none was compared.", "In a crystal of molecules, the gap in r²SCAN+rVV10 was typically 35 to 45% narrower than by G₀W₀ in our tests."], "structure": {"cell": {"a": 16.096, "b": 8.464, "c": 11.738, "beta": 107.55}, "sites": [["C", "8f", 0.0882, 0.0554, 0.3756], ["C", "8f", 0.1449, 0.1205, 0.0546], ["C", "8f", 0.1612, 0.0126, 0.9729], ["C", "8f", 0.1915, 0.4645, 0.9408], ["C", "8f", 0.2089, 0.2991, 0.2325], ["C", "8f", 0.2148, 0.1843, 0.1401], ["H", "8f", 0.026, -0.0081, 0.8782], ["H", "8f", 0.0589, 0.4336, 0.8895], ["H", "8f", 0.0886, 0.184, 0.383], ["H", "8f", 0.079, 0.1563, 0.0475], ["H", "8f", 0.097, 0.0247, 0.2894], ["H", "8f", 0.1015, 0.4283, 0.5023], ["H", "8f", 0.1421, 0.3406, 0.2145], ["H", "8f", 0.1509, 0.323, 0.788], ["H", "8f", 0.2308, 0.2436, 0.3209], ["H", "8f", 0.2517, 0.3994, 0.2333], ["N", "8f", 0.1103, 0.4977, 0.4353], ["N", "8f", 0.2042, 0.36, 0.8595], ["N", "8f", 0.2415, 0.0292, 0.4755], ["Cl", "8f", 0.0618, 0.2811, 0.6312]], "relaxed_in": "r²SCAN+rVV10", "before_relaxation": {"source": "a measured one from the Crystallography Open Database", "space_group": "C2/c", "cell": {"a": 16.372, "b": 8.795, "c": 12.007, "beta": 108.13}, "sites": [["C", "8f", 0.0879, 0.0414, 0.3825], ["C", "8f", 0.149, 0.1274, 0.0571], ["C", "8f", 0.1622, 0.0227, 0.9772], ["C", "8f", 0.1928, 0.464, 0.9384], ["C", "8f", 0.2146, 0.2952, 0.2334], ["C", "8f", 0.2181, 0.1835, 0.1422], ["H", "8f", 0.0375, 0.0183, 0.8758], ["H", "8f", 0.0703, 0.4666, 0.8814], ["H", "8f", 0.0781, 0.1445, 0.4013], ["H", "8f", 0.0937, 0.1584, 0.0523], ["H", "8f", 0.1003, 0.039, 0.3094], ["H", "8f", 0.1063, 0.4335, 0.4853], ["H", "8f", 0.156, 0.3244, 0.2215], ["H", "8f", 0.1585, 0.3322, 0.8037], ["H", "8f", 0.2377, 0.2499, 0.3095], ["H", "8f", 0.2478, 0.3834, 0.2282], ["N", "8f", 0.1139, 0.4963, 0.4346], ["N", "8f", 0.2032, 0.3651, 0.8572], ["N", "8f", 0.2403, 0.0223, 0.4787], ["Cl", "8f", 0.0604, 0.2981, 0.6306]]}}, "values": {"formation_energy_eV_per_atom": -0.23, "energy_above_hull_meV_per_atom": 127, "cohesive_energy_eV_per_atom": 4.5, "band_gap_eV": 3.23, "gap_is_direct": true, "least_direct_gap_eV": 3.23, "density_g_per_cm3": 1.39, "volume_Å3_per_atom": 9.53, "magnetic_order": "none", "covalent_groups_of_non_metals_per_formula_unit": {"C6H10N3": 1}, "dimensions_of_bonding": 0, "is_polar": false, "nearest_neighbours_Å": {"H–N": 1.02, "C–H": 1.08, "C–N": 1.33, "H–Cl": 1.99}, "neighbours": {"C1 and C5": "3 H at 1.09 to 1.10 Å and 1 C at 1.48 to 1.49 Å", "C2": "1 H at 1.08 Å and 2 C at 1.37 and 1.40 Å (C–C–C 118°)", "C3 and C6": "1 N at 1.33 to 1.35 Å and 2 C at 1.37 to 1.49 Å", "C4": "3 N (1 at 1.33, 1 at 1.34 and 1 at 1.36 Å)", "H1, H3, H4, H5, H7, H9 and H10": "1 C at 1.08 to 1.10 Å", "H2": "1 N at 1.02 Å, facing 1 Cl at 2.28 Å (N–H···Cl 155°)", "H6": "1 N at 1.03 Å, facing 1 Cl at 2.20 Å (N–H···Cl 171°)", "H8": "1 N at 1.05 Å, facing 1 Cl at 1.99 Å (N–H···Cl 168°)", "N1": "2 H at 1.02 and 1.03 Å (117° apart) and 1 C at 1.33 Å", "N2": "1 H at 1.05 Å and 2 C at 1.35 and 1.36 Å (C–N–C 122°)", "N3": "2 C at 1.33 and 1.34 Å (118° apart)", "Cl": "1 H at 1.99 Å"}, "lowest_mixture_of_other_formulas": [{"formula": "NH3", "space_group": "P2_13", "share_of_atoms": 0.4, "formation_energy_eV_per_atom": -0.365, "structure_is_from": "the Materials Project"}, {"formula": "NH4Cl", "space_group": "P-43m", "share_of_atoms": 0.3, "formation_energy_eV_per_atom": -0.706, "structure_is_from": "the Materials Project"}, {"formula": "C", "share_of_atoms": 0.3}], "energy_above_that_mixture_meV_per_atom": 127}, "measured": ["Measured at an unlisted temperature: a = 16.372 Å, b = 8.795 Å, c = 12.007 Å and β = 108.13° (Hu and Yeh, Acta Crystallographica E, 2012; COD 2236883). The relaxed volume is 7.2% smaller. In the measured cell, the relaxed fractional coordinates put every atom but H within 0.16 Å of its measured place, and every H within 0.48 Å. A measured place of H is often rough, above all where it was found with X-rays, which hardly see H and put it too near the atom that it is bonded to.", "Measured: volume 10.27 Å³/atom (273 K, diffraction)."], "notes_on_the_results": {"notes": ["DFT reaches this structure both by itself and after a learned potential has taken the relaxation's first steps. No distortion of lower symmetry was looked for, except any that an order of spins or orbitals brings, so the crystal may be unstable against one.", "Its volume ends 7% smaller than in the measured structure from which it began. The calculation leaves out thermal and zero-point expansion.", "The strongest bonds, judged by their lengths, form separate C₆H₁₀N₃ groups and single Cl atoms, and the shortest contact between those is H–Cl at 1.99 Å. Between atoms other than H it is N–Cl at 3.03 Å.", "No moments survive from a start with parallel spins.", "The band gap is direct, at Γ."]}, "run_times": {"relaxation_and_ground_state": ["The learned potential PET-MAD, first guess at the structure, which DFT may not use (80 atoms): 30 s on 4 vCPUs (Intel Xeon).", "r²SCAN+rVV10 single point, 2 runs (80 atoms, 15 k-points, spin-polarised): 21 to 36 s each on 16 vCPUs (Intel Xeon).", "r²SCAN+rVV10 relaxation, 4 runs (80 atoms): from 14 s (72 k-points, 2 steps) to 75 s (15 k-points, 16 steps) on 16 vCPUs, summing to 2.9 min.", "r²SCAN+rVV10 single point with band energies, 2 runs (80 atoms, 15 k-points): 10 s (bands at 11 k-points) and 33 s (bands at 51 k-points) on 16 vCPUs.", "Together these used 75 vCPU-minutes."]}}